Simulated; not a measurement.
{"formula": "TiV5", "space_group": "P-1", "property": "orbital make-up of the electronic states", "method": {"name": "r²SCAN, with Löwdin's projections of the states", "program": "our DFT code", "known_error": "In our tests on 61 crystals, our DFT code and VASP agreed within 0.05 eV on a centre and 1 point on a share nine times in ten, but another choice of orbitals often changes a share by 10 to 60% of itself, and typically moves a centre by 0.1 eV, or by 0.3 for an early metal's d and 0.7 for a metal's p."}, "notes": ["Our DFT code projects the states on free atoms' orbitals, made orthogonal by Löwdin's method, and our own script averages over energy, so counts and shares are approximate.", "A shell's centre is the mean energy of the middle 80% of its filled states, over all its element's atoms, and its marks are the means around their 10% and 90% points. Its count includes its share of the bonds, so a formally empty shell has one too.", "Energies are from the Fermi level, and states are counted down to −17 eV. A shell may have gaps between its marks, so its centre is a mean and needn't be a level. Weight in a distant band can pull a mark far out, and the centre too.", "Densities of states are of both spins, and are converged to about 5%, except beside narrow peaks and in dips. Those at the Fermi level are averaged over about 0.1 eV, so beside a steep edge they take in its tail.", "The rest of the states lies in shells that aren't named, such as most elements' outer s, or in no orbital, as between the atoms. Most metals' empty p shells aren't projected on, so their neighbours' counts and shares take in part of that weight."], "caution": "The crystal's structure or ground state is in some doubt; see the notes after the results.", "values": {"filled_shells": {"Ti 3d": {"electrons_per_atom": 3.0, "centre_eV": -1.6, "lower_mark_eV": -3.0, "upper_mark_eV": -0.4}, "V 3d": {"electrons_per_atom": 4.0, "centre_eV": -1.51, "lower_mark_eV": -2.9, "upper_mark_eV": -0.5}}, "states_at_the_fermi_level_per_eV_per_atom": 1.01, "mean_states_per_eV_per_atom_in_ranges_from_the_fermi_level": {"−1.5 to 0 eV": 1.54, "−0.3 to 0 eV": 0.87, "0 to 0.3 eV": 1.17, "0 to 1.5 eV": 0.9}, "shares_at_the_fermi_level_percent": {"V 3d": 71, "Ti 3d": 15, "the rest": 14}, "states_at_the_fermi_level_per_eV_per_atom_of_its_element": {"Ti 3d": 0.89, "V 3d": 0.87}}, "structure": {"cell": {"a": 4.079, "b": 4.774, "c": 5.087, "alpha": 67.21, "beta": 69.14, "gamma": 72.86}, "sites": [["Ti", "1a", 0, 0, 0], ["V", "1g", 0, 0.5, 0.5], ["V", "2i", 0.3393, 0.3549, 0.9998], ["V", "2i", 0.3391, 0.8348, 0.4917]], "relaxed_in": "r²SCAN", "starting_structure": "a calculated one from the Alexandria database"}, "ground_state": {"method": "r²SCAN", "program": "our DFT code", "energy_above_hull_meV_per_atom": 38, "magnetic_order": "antiferromagnetic"}, "notes_on_the_results": {"notes": ["Within 1.5 eV of the Fermi level the density of states, per eV and atom and averaged over about 0.1 eV, is highest (2.06) at −0.90 eV. It stays above half of that from −1.68 to −0.38 eV, which reaches beyond those 1.5 eV. Within 1.5 eV of the Fermi level it is lowest (0.55) at +0.95 eV.", "The remaining notes are on the crystal's structure and ground state.", "DFT often gives a metal weak moments that the real one lacks, so this one's may not be real."]}, "run_times": {"this_property": ["Our DFT code, r²SCAN single point with density of states (12 atoms, 320 k-points, 2,025-point k-mesh for the density of states, spin-polarised): 2.4 min on 16 vCPUs (AMD EPYC)."]}}